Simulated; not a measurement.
{"formula": "La3Cu2AgIn3", "space_group": "P-62m", "property": "relaxed structure and formation energy", "method": {"name": "r²SCAN", "program": "dft", "known_error": "On alloys and other crystals with few anions or none in our tests, it missed measured formation enthalpies by 0.05 eV per atom and volumes by 1.5% on average. Its competing phases and elements may have used any of our builds. Put on one zero, their energies agreed within 0.13 meV per atom in nine of ten, but about one magnetic run in fifty ended in another state."}, "notes": ["A learned potential took the relaxation's first steps, and DFT finished it. No distortion of lower symmetry was looked for, except any that an order of spins or orbitals brings, so the crystal may be unstable against one.", "The hull is built from a list of measured and predicted phases of these elements, in the same method. Most of those were relaxed by a learned potential and then loosely by DFT, which in a few left the potential's cell as it was.", "In our tests the cohesive energies of 22 transition metals missed by 0.4 eV per atom on average, and a compound carries its elements' errors in proportion.", "The states at the Fermi level are averaged over about 0.1 eV.", "The formation energy is relative to double hcp La, fcc Cu, fcc Ag and tetragonal In.", "Our list of phases has no other structure of this formula, so none was compared."], "structure": {"cell": {"a": 7.614, "c": 4.361}, "sites": [["La", "3f", 0.4226, 0, 0], ["Cu", "2d", "1/3", "2/3", 0.5], ["Ag", "1a", 0, 0, 0], ["In", "3g", 0.7501, 0, 0.5]], "relaxed_in": "r²SCAN", "before_relaxation": {"source": "a calculated one from the Open Quantum Materials Database", "space_group": "P-62m", "cell": {"a": 7.675, "c": 4.333}, "sites": [["La", "3f", 0.4197, 0, 0], ["Cu", "2d", "1/3", "2/3", 0.5], ["Ag", "1a", 0, 0, 0], ["In", "3g", 0.7463, 0, 0.5]]}}, "values": {"formation_energy_eV_per_atom": -0.468, "energy_above_hull_meV_per_atom": 22, "cohesive_energy_eV_per_atom": 3.76, "band_gap_eV": 0.0, "states_at_fermi_level_per_eV_per_atom": 0.62, "unenhanced_sommerfeld_coefficient_mJ_per_K2_per_mol_of_atoms": 1.47, "density_g_per_cm3": 7.55, "volume_Å3_per_atom": 24.33, "magnetic_order": "none", "dimensions_of_bonding": 3, "is_polar": false, "nearest_neighbours_Å": {"Ag–In": 2.89, "Cu–In": 2.91, "La–Cu": 3.15}, "neighbours": {"La": "4 Cu at 3.15 Å, 1 Ag at 3.22 Å, 6 In (2 at 3.31 and 4 at 3.55 Å) and 4 La at 3.94 Å", "Cu": "3 In at 2.91 Å and 6 La at 3.15 Å", "Ag": "6 In at 2.89 Å and 3 La at 3.22 Å", "In": "2 Ag at 2.89 Å, 2 Cu at 2.91 Å, 2 In at 3.30 Å and 6 La (2 at 3.31 and 4 at 3.55 Å)"}, "lowest_mixture_of_other_formulas": [{"formula": "LaCu5", "space_group": "P6/mmm", "share_of_atoms": 0.267, "formation_energy_eV_per_atom": -0.137, "structure_is_from": "the Materials Project"}, {"formula": "LaIn", "space_group": "I4/mmm", "share_of_atoms": 0.267, "formation_energy_eV_per_atom": -0.66, "structure_is_from": "our own calculations"}, {"formula": "La2AgIn3", "space_group": "P3m1", "share_of_atoms": 0.267, "formation_energy_eV_per_atom": -0.631, "structure_is_from": "our own calculations"}, {"formula": "LaAgIn", "space_group": "Imm2", "share_of_atoms": 0.2, "formation_energy_eV_per_atom": -0.546, "structure_is_from": "Alexandria"}], "energy_above_that_mixture_meV_per_atom": 22}, "notes_on_the_results": {"notes": ["No lower state came from starting with parallel or opposed spins."]}, "run_times": {"relaxation_and_ground_state": ["The learned potential PET-MAD, first guess at the structure, which DFT may not use (9 atoms): 11 s on 4 vCPUs (AMD EPYC).", "r²SCAN single point, 10 runs: from 12 s (9 atoms, 200 k-points, light settings) to 64 s (18 atoms, 100 k-points, spin-polarised, light settings) on 4 vCPUs (AMD EPYC), summing to 4.2 min.", "r²SCAN single point, 3 runs (18 atoms, spin-polarised, light settings): from 42 s (144 k-points) to 2.2 min (180 k-points) on 16 vCPUs (AMD EPYC), summing to 4.0 min.", "r²SCAN relaxation (9 atoms, 225 k-points, 5 steps): 26 s on 4 vCPUs (AMD EPYC).", "r²SCAN single point with band energies (9 atoms, 225 k-points, bands at 116 k-points): 15 s on 16 vCPUs (AMD EPYC).", "Together these used 87 vCPU-minutes."]}}